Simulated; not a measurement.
{"series": "Exchange of acac in M(acac)(cod) with NH3, in the gas", "what_changes": "the central atom, M", "about": "These values are gathered from the members' own records, and the series may have further members that aren't given here. A pair of members is compared in the methods that have both. The methods disagree on it if two put it in opposite orders, each by more than any stated margin, and it's otherwise too close to tell if one is within that margin. Signs are counted likewise. A percentage is null where the mean size is within the margin. Agreement between methods doesn't show that they're right.", "quantities": [{"quantity": "the reaction's enthalpy at 298 K, in kJ/mol", "methods_and_checks": ["Single points, in Gaussian bases, on PBE0-D3(BJ) structures, with shared vibrational and spin–orbit terms. CCSD(T) is in a triple-zeta basis, with MP2's correction to quadruple zeta. A member may never have been made. The check that follows covers only the members that are marked as within it. On 30 measured exchange enthalpies (nearly all the mean, per ligand, of replacing all of a centre's halides, methyls or hydrides with HF or water), ωB97M-V is off by a mean of 5 kJ/mol (11%), and passes the marks that were set beforehand."], "members": [{"member": "Co(acac)(cod)", "note": "The methods disagree on the spin of Co(acac)(cod): the singlet is lower in r²SCAN-D4 and ωB97M(2). Every value is for the triplet. The methods disagree on the spin of Co(NH2)(cod): the broken-symmetry singlet (a mixture of spins, with ⟨S²⟩ = 0.62 in ωB97M-V) is lower in ωB97M(2). Every value is for the triplet.", "ωB97M-V": 146.6, "PBE0-D3(BJ)": 135.5, "r²SCAN-D4": 144.0, "ωB97M(2)": 151.1}, {"member": "Rh(acac)(cod)", "ωB97M-V": 182.3, "PBE0-D3(BJ)": 169.1, "r²SCAN-D4": 176.3, "ωB97M(2)": 189.9, "CCSD(T)": 184.2}, {"member": "Ir(acac)(cod)", "note": "By the learned potential, Ir(NH2)(cod) has a rearranged form, with 1 C–H bond broken, that is about 12 kJ/mol lower. The values are for the intact form.", "ωB97M-V": 183.4, "PBE0-D3(BJ)": 170.4, "r²SCAN-D4": 177.8, "ωB97M(2)": 192.1, "CCSD(T)": 184.1}], "agreement": {"margin": 4.0, "all methods": {"on_each_member's_sign": {"agree": 3, "disagree": 0}, "on_each_pair's_order": {"agree": 2, "disagree": 0, "too_close_to_tell": 1}}, "PBE0-D3(BJ) against ωB97M-V": {"on_each_member's_sign": {"agree": 3, "disagree": 0}, "on_each_pair's_order": {"agree": 2, "disagree": 0, "too_close_to_tell": 1}, "mean_difference": -12.4, "mean_absolute_difference_as_percent_of_the_mean_size": 7.3, "mean_absolute_difference_in_changes_between_members_as_percent_of_their_mean_size": 5.7}, "r²SCAN-D4 against ωB97M-V": {"on_each_member's_sign": {"agree": 3, "disagree": 0}, "on_each_pair's_order": {"agree": 2, "disagree": 0, "too_close_to_tell": 1}, "mean_difference": -4.73, "mean_absolute_difference_as_percent_of_the_mean_size": 2.8, "mean_absolute_difference_in_changes_between_members_as_percent_of_their_mean_size": 9.2}, "ωB97M(2) against ωB97M-V": {"on_each_member's_sign": {"agree": 3, "disagree": 0}, "on_each_pair's_order": {"agree": 2, "disagree": 0, "too_close_to_tell": 1}, "mean_difference": 6.93, "mean_absolute_difference_as_percent_of_the_mean_size": 4.1, "mean_absolute_difference_in_changes_between_members_as_percent_of_their_mean_size": 11.4}, "CCSD(T) against ωB97M-V": {"on_each_member's_sign": {"agree": 2, "disagree": 0}, "on_each_pair's_order": {"agree": 0, "disagree": 0, "too_close_to_tell": 1}, "mean_difference": 1.3, "mean_absolute_difference_as_percent_of_the_mean_size": 0.7, "mean_absolute_difference_in_changes_between_members_as_percent_of_their_mean_size": null}}}]}